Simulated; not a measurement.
{"formula": "ZnTe", "space_group": "P6_3mc", "property": "Seebeck coefficient against doping and temperature", "of": {"carriers": "electrons"}, "method": {"name": "Boltzmann equation at a constant relaxation time, on HSE06's bands with spin–orbit coupling, as our own script fitted them to its levels and r²SCAN's", "program": "The DFT code and BoltzTraP2 26.3.1"}, "notes": ["BoltzTraP2 interpolated the bands from 110 k-points that symmetry leaves distinct, and misses further points near the edges by about 1 meV.", "Each mass is that of one parabolic band with as many electrons and the same conductivity or Seebeck coefficient.", "The values without an axis are for grains of all orientations side by side.", "While one sign of carrier conducts, the coefficient depends on how the relaxation time changes with energy, and not on its length. The second set of values has scattering in proportion to the density of states, which in doped crystals missed measurements by more, nearly always falling short, and sometimes had the wrong sign.", "Doping only moves the Fermi level in the static crystal's bands, which is crude at 10²¹ per cm³. Phonon drag and polarons are left out, and whether the crystal can be so doped or so heated isn't calculated.", "The remaining notes are on the crystal's structure and ground state.", "A real form can lie above another if it is made at high pressure or temperature. DFT can also misrank two forms, as r²SCAN puts rutile above anatase, and hcp Co above bcc.", "The gap in r²SCAN+rVV10 is typically 20 to 30% too narrow, by our tests.", "With spin–orbit coupling a gap in r²SCAN+rVV10 is usually too narrow, so it needn't be nearer the real one than the gap without."], "caution": "Some of these results are doubtful; see the notes after them.", "values": {"net_doping_per_cm3": [1e+18, 1e+19, 1e+20, 1e+21], "seebeck_coefficient_microvolt_per_K": {"300 K": [-234, -100, -60, null], "600 K": [-372, -211, -138, null], "900 K": [-510, -330, -212, -128]}, "seebeck_coefficient_with_scattering_by_density_of_states_microvolt_per_K": {"300 K": [-177, -19, -1, null], "600 K": [-263, -87, -9, null], "900 K": [-344, -158, -32, 0]}, "seebeck_coefficient_by_axis_microvolt_per_K": {"a": {"300 K": [-240, -112, -57, null], "600 K": [-387, -224, -135, null], "900 K": [-522, -340, -214, -136]}, "c": {"300 K": [-226, -77, -70, null], "600 K": [-345, -184, -148, null], "900 K": [-483, -307, -206, -102]}}, "conductivity_over_relaxation_time_1e18_per_ohm_m_s": {"300 K": [0.22, 1.9, 14, null], "600 K": [0.18, 1.7, 12, null], "900 K": [0.14, 1.4, 11, 79]}, "conductivity_over_relaxation_time_by_axis_1e18_per_ohm_m_s": {"a": {"300 K": [0.2, 1.9, 15, null], "600 K": [0.18, 1.7, 14, null], "900 K": [0.15, 1.4, 12, 89]}, "c": {"300 K": [0.26, 2.0, 9.6, null], "600 K": [0.19, 1.6, 9.8, null], "900 K": [0.13, 1.2, 8.9, 60]}}, "fermi_level_above_the_conduction_band_bottom_eV": {"300 K": [0.01, 0.12, 0.31, null], "600 K": [-0.07, 0.07, 0.27, null], "900 K": [-0.19, -0.01, 0.21, 0.49]}, "conductivity_mass_in_electron_masses": {"300 K": [0.13, 0.15, 0.21, null], "600 K": [0.15, 0.17, 0.23, null], "900 K": [0.2, 0.21, 0.25, 0.36]}, "seebeck_mass_in_electron_masses": {"300 K": [0.13, 0.17, 0.44, null], "600 K": [0.19, 0.25, 0.59, null], "900 K": [0.38, 0.43, 0.77, 1.6]}, "highest_power_factor_over_relaxation_time_1e10_W_per_m_K2_s": {"300 K": 19, "600 K": 70, "900 K": 130}, "doping_at_that_power_factor_per_cm3": {"300 K": 8e+20, "600 K": 9e+20, "900 K": 1e+21}, "seebeck_coefficient_at_that_power_factor_microvolt_per_K": {"300 K": -52, "600 K": -95, "900 K": -128}, "with_a_coefficient_of_at_least_100_microvolt_per_K": {"highest_power_factor_over_relaxation_time_1e10_W_per_m_K2_s": {"300 K": 1.9, "600 K": 67}, "doping_at_that_power_factor_per_cm3": {"300 K": 1e+19, "600 K": 8e+20}, "seebeck_coefficient_at_that_power_factor_microvolt_per_K": {"300 K": -101, "600 K": -101}}, "gap_of_these_bands_eV": 2.04}, "structure": {"cell": {"a": 4.288, "c": 7.065}, "sites": [["Zn", "2b", "1/3", "2/3", 0], ["Te", "2b", "1/3", "2/3", 0.3732]], "relaxed_in": "r²SCAN+rVV10", "starting_structure": "a measured one from the Crystallography Open Database"}, "ground_state": {"method": "r²SCAN+rVV10", "program": "dft", "energy_above_hull_meV_per_atom": 6, "magnetic_order": "none"}, "notes_on_the_results": {"notes": ["The bands are r²SCAN's, corrected by a fit to HSE06's own levels at 49 k-points. Near the edges the fit misses a point that is left out of it by about 4 meV, on average.", "The bands have a gap of 2.04 eV, against a gap of 1.63 eV in r²SCAN with spin–orbit coupling.", "Within 0.3 eV of their bottom, the conduction bands have minima at Γ (one valley) and at Γ (one valley, 0.15 eV higher).", "A null Seebeck coefficient at one doping is where the Fermi level would lie over 0.5 eV beyond the gap, which wasn't calculated.", "The highest power factor is sought among the dopings of 10¹⁷ to 10²¹ per cm³ that give the coefficient the carriers' own sign, and leave the Fermi level within 0.5 eV of the gap. At 300, 600 and 900 K it is still rising at one of those limits. At 300 and 600 K its coefficient is under 100 μV/K in size, so the carriers' own conduction of heat would leave a poor thermoelectric.", "The remaining notes are on the crystal's structure and ground state.", "The crystal lies 6 meV per atom above another structure of this formula, a measured one (COD 1540181) in space group F-43m."], "on_the_method": {"known_error": "In our only tests with gaps over 1 eV in r²SCAN, on three oxides and TiCoSb, whose gaps reach 2.2 eV, it fell short of all 14 measured coefficients, typically by a third."}}, "run_times": {"this_property": ["r²SCAN single point, 2 runs (4 atoms): 5 s (108 k-points) and 8 s (486 k-points) on 4 vCPUs (AMD EPYC).", "r²SCAN single point with band energies, 2 runs (4 atoms, 108 k-points): 5 s (bands at 3 k-points) and 9 s (bands at 64 k-points) on 4 vCPUs (AMD EPYC).", "r²SCAN+SOC single point with band energies, 6 runs (4 atoms, 108 k-points): from 10 s (bands at 3 k-points) to 24 s (bands at 71 k-points) on 4 vCPUs (AMD EPYC), summing to 87 s.", "Gaussian-process model of a hybrid's correction to the bands, 3 runs: 1 s each on 4 vCPUs (Intel Xeon), summing to 3 s.", "HSE06+SOC single point with band energies, 2 runs (4 atoms, 75 k-points, light settings): 65 s (bands at 17 k-points) and 1.7 min (bands at 22 k-points) on 16 vCPUs.", "BoltzTraP2, band interpolation and Boltzmann transport (4 atoms, 12 bands, 110 irreducible k-points): 21 s on 4 vCPUs (Intel Xeon).", "BoltzTraP2, band interpolation and search for valleys (4 atoms, 12 bands, 110 irreducible k-points): 17 s on 4 vCPUs (Intel Xeon).", "Together these used 55 vCPU-minutes."]}}